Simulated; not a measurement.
{"formula": "TbWO4Br", "space_group": "P-1", "property": "large polarons", "method": {"name": "r²SCAN, by Fröhlich's model and Feynman's solution of it, from the band masses, the Born charges and the vibrations at Γ", "program": "our DFT code", "known_error": "In our tests on six simple semiconductors and halides, the electrons' coupling lay within 20% of the value that follows from measurements in five (listed by Devreese, arXiv:cond-mat/0004497) and was half of it in CuCl (whose measured phonon we took from memory), and holes, edges of d or f bands and compounds of Pb, Bi or Po weren't tested; none of those tests used our PAW files with 4f in the core."}, "notes": ["Spin–orbit coupling is left out. Where an edge is made of the levels of W or Br, other than s levels, it can change that carrier's mass severalfold, and the other values change with the mass.", "With 4f held in the core, the band edges are those of the other electrons, and the real crystal may have a 4f level between them.", "Masses are in electron masses, at the polar phonons' energy from each band edge, and α is the Fröhlich coupling. The model leaves out short-range forces, which can trap a carrier whatever its α.", "Here k is in the reciprocal vectors of the cell that is given.", "The remaining notes are on the crystal's structure and ground state.", "Tb is calculated as trivalent, with its 4f electrons held in the core, so their moment and levels are left out. Its PAW file is pslibrary's, regenerated with an added f projector that was set by agreement with VASP.", "Tb's filled 4f level can really lie above the anions' bands, and narrow the gap greatly.", "The gap in r²SCAN is usually too narrow, unless a real 4f level lies inside it.", "The ground state's values with spin–orbit coupling are our DFT code's without it, plus the changes that VASP finds in r²SCAN, since our DFT code can't add it with our PAW files that hold 4f electrons in the core."], "caution": "Some of these results are doubtful; see the notes after them.", "values": {"electron_frohlich_coupling": null, "electron_polaron_binding_meV": null, "electron_polaron_mass_m_e": null, "hole_frohlich_coupling": null, "hole_polaron_binding_meV": null, "hole_polaron_mass_m_e": null, "mean_longitudinal_polar_phonon_meV": null}, "structure": {"cell": {"a": 6.948, "b": 7.26, "c": 10.932, "alpha": 103.37, "beta": 108.1, "gamma": 94.36}, "sites": [["Tb", "2i", 0.1207, 0.3398, 0.2342], ["Tb", "2i", 0.1611, 0.1097, 0.7321], ["W", "2i", 0.2263, 0.8157, 0.1328], ["W", "2i", 0.2686, 0.5886, 0.6256], ["O", "2i", 0.0951, 0.011, 0.1821], ["O", "2i", 0.1386, 0.6359, 0.1982], ["O", "2i", 0.1568, 0.7838, 0.7018], ["O", "2i", 0.1571, 0.7345, 0.9579], ["O", "2i", 0.1622, 0.5046, 0.4485], ["O", "2i", 0.2264, 0.4017, 0.6975], ["O", "2i", 0.4653, 0.3472, 0.3328], ["O", "2i", 0.5053, 0.1176, 0.7952], ["Br", "2i", 0.2381, -0.0051, 0.4794], ["Br", "2i", 0.3136, 0.2816, 0.0192]], "relaxed_in": "r²SCAN", "starting_structure": "a calculated one from the Materials Project"}, "ground_state": {"method": "r²SCAN", "program": "our DFT code", "energy_above_hull_meV_per_atom": 0, "magnetic_order_without_4f_moments": "none"}, "notes_on_the_results": {"notes": ["A polar vibration is so soft that the coupling depends on small errors in the forces. The lowest polar one lies at 25 cm⁻¹, and its kinetic energy is 69% Br, 13% O and 12% Tb. Adding (2.5 meV)² to the square of each vibration's energy changes the coupling by more than our limit of 8%.", "ε∞ is 3.61 and ε₀ is 9.96, and 1/ε∞ − 1/ε₀, as a mean over directions, is 0.176. The longitudinal polar modes that screen most lie between 12 and 117 meV. One mean stands for them only roughly. Of all this, only ε∞ counts as a value.", "Electrons, at the zone-boundary point k = (0.5, 0, −0.5): the conductivity mass is 1.5, and α uses ⟨√m⟩² = 1.5. Summed over the polar modes, α is 4.75, and with a mean phonon of 36 meV the length √(ħ/2mω) is 8.4 Å. The polaron is bound by 181 meV, and its mass is 5.4. None of these numbers for the electrons counts as a value, since they rest on that soft vibration.", "Holes, at the zone-boundary point k = (0, 0.5, −0.5): the conductivity mass is 1.2, and α uses ⟨√m⟩² = 3.1. Summed over the polar modes, α is 6.91, and with a mean phonon of 35 meV the length √(ħ/2mω) is 5.9 Å. The polaron is bound by 281 meV, and its mass is 570. With the band's anisotropy, the coupling is taken to add to the polaron's mass as α = 13.46 would in a round band. By direction and band, the masses run from about 0.39 to 58 or more, so one mass stands for them only roughly. The polaron's binding and mass are unsure, since so strongly coupled a carrier may well trap itself and hop, which a large polaron's model doesn't describe. None of these numbers for the holes counts as a value, since they rest on that soft vibration."]}, "run_times": {"this_property": ["Our DFT code, r²SCAN DFPT Γ-point phonons, permittivity and Born charges with their ground state (28 atoms, 24 k-points, 288-point k-mesh for the field's response in a reduced basis): 7.2 min on one H100 GPU.", "Our DFT code, r²SCAN single point with band energies, 2 runs (28 atoms, 24 k-points, bands at 189 k-points): 61 to 83 s each on 16 vCPUs (Intel Xeon).", "Together these used 38 vCPU-minutes and 7.2 min of an H100."]}}